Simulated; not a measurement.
{"property": "XPS core-level shifts at a defect", "host": "hafnon, HfSiO₄", "formula": "HfSiO4", "space_group": "I4_1/amd", "defect": "a vacancy of Si", "symbol": "v_Si(-4)", "charge": -4, "series": ["Core-level shifts of the host's atoms around native defects in hafnon, HfSiO₄"], "method": "Every value is calculated by DFT, and not measured, in the plane-wave PAW program VASP 6.6.1. The cell has 180 sites, on a lattice from r²SCAN in our DFT code, with one mean-value k-point, a cutoff of 410 eV and the PAW files Hf_sv_GW, O and Si_GW. The start is the lowest state of this charge in an earlier search of many sites, shapes and spins, in r²SCAN and HSE06. Its relaxation is in the meta-GGA r²SCAN, as a closed shell. That state's bonds, charges and core levels are used to choose at most three atoms, within 5.5 Å of the defect. On that structure, r²SCAN, the screened hybrid HSE06 and the GGA PBEsol give each one's binding energy as the difference of two total energies (ΔSCF), without and with a whole core hole. Its electron leaves the cell, the valence electrons relax, and the atoms and the other core electrons are held. The hole has no spin, and there is no spin–orbit coupling. Such an energy holds a constant of the PAW file, so only its shift is given, from a reference in the same supercell. Our own code aligns each cell with the perfect one by its far atoms' core levels, and takes out the potential of a charged defect's images, as Kumagai and Oba's point charges (Phys. Rev. B 89, 195205) in the crystal's calculated static permittivity. Bader charges are from critic2, with the smooth valence density summed in the whole density's basins, so they can differ from all-electron ones. The warm-ups start from neutral atoms' density, which in a charged cell draws a harmless warning from VASP's mixer (BRMIX).", "definitions": "A positive shift is to a higher binding energy. It's that between two peaks of one sample, with one Fermi level, in the limit of few defects. A defect that moves the Fermi level also moves all the peaks together, which isn't counted. A charged defect's own potential is counted, with no screening by free carriers or by a nearby defect of the other sign. The initial-state part is from the Kohn–Sham core level in the ground state, and the screening part is the rest, which is negative where the electrons screen the hole better than at the reference. The final state is the one that an SCF with a closed shell reached, and there are no satellites, widths or intensities. Few atoms lie beside a dilute defect, so a shift doesn't show that its peak could be seen. A small v is a vacancy.", "lab_check": "This method missed its lab check, whose mark was a mean miss of 25%. On 36 shifts of a host's atom with one or two known bonds changed, r²SCAN's mean miss was 0.63 eV, or 56% of the measured shifts' mean size (59% in HSE06 and 52% in PBEsol). Of the 34 that were measured at 0.3 eV or more, it gave 33 the right sign and 1 almost no shift, but it gave the smaller shift of Si–H in silicon the wrong sign. All are lines of O, C, Si, Ge or As, so no metal's line was checked, and none was measured at a lone defect in a bulk crystal. They are of the same bond at a surface, at an interface or in a film, where its strain, screening and charge differ. Our shift was too large in 13 of the 14 where our defect was charged (mostly O–H), and too small in 15 of the 22 where it was neutral. On 6 shifts between two forms of a guest, mostly in heavily doped or implanted samples, r²SCAN's mean miss was 2.55 eV (89%), with every sign right. Most of that miss is from two shifts in SiO₂ between forms of opposite charge, which it made about 2.5 times too large.", "known_error": "In our tests in r²SCAN, a cell about twice as large moved 35 shifts at 16 charged defects by a mean 0.02 eV (1.5% of their mean size) and at most 0.08, and 12 shifts at 6 neutral ones by a mean 0.04 eV (6%) and at most 0.15, at a deep defect in silicon. A cutoff of 600 eV with harder PAW files for the light elements moved 20 shifts by a mean 0.01 eV (0.7%). Like atoms' core levels in the perfect cells differ by up to 0.04 eV, and mostly by under 0.01, so a shift of under 0.1 eV means little. Searching 61 defects again, with three times the random moves, found a lower state at 7 of their 183 stable charges (4%).", "notes": ["In our tests on a few gas molecules, the frozen core of this PAW file for Si made Si 2p shifts about 10% larger than all-electron ΔSCF's in PySCF with bonds to F or Cl, and about 20% with bonds to O.", "In our tests on a few gas molecules, this PAW file for Hf, with its frozen core, made Hf 4f shifts from the HfO₂ molecule's line about 0.3 eV (19%) larger than all-electron ΔSCF's in PySCF."], "lines": [{"line": "Si 2p", "atom": "Si1", "which": "part of the defect itself, on no site of Si's own or sharing one", "neighbours_in_r²SCAN": "6 O at 1.80 Å", "Bader_charge_in_r²SCAN_e": 3.23, "against": "the line of Si in the perfect crystal", "shift_eV": {"r²SCAN": -1.12, "HSE06": -1.17, "PBEsol": -1.12}, "agreement_between_methods": "The three methods agree on the sign. They span 0.05 eV, or 4% of their mean size.", "parts_in_r²SCAN_eV": {"initial_state": -0.76, "screening": -0.36}, "alignment_and_images_included_in_r²SCAN_eV": -1.13, "reference_sites_in_r²SCAN": [{"neighbours": "4 O at 1.62 Å", "Bader_charge_e": 3.19}]}, {"line": "O 1s", "atom": "O9", "which": "the O whose bonds the defect changes most, or one of several such, which is on or near a site of its own, 1.7 Å from the nearest part of the defect", "neighbours_in_r²SCAN": "2 Hf at 1.93 to 1.97 Å", "Bader_charge_in_r²SCAN_e": -1.18, "against": "the line of O in the perfect crystal", "shift_eV": {"r²SCAN": -3.26, "HSE06": -3.31, "PBEsol": -3.13}, "agreement_between_methods": "The three methods agree on the sign. They span 0.18 eV, or 6% of their mean size.", "parts_in_r²SCAN_eV": {"initial_state": -2.7, "screening": -0.56}, "alignment_and_images_included_in_r²SCAN_eV": -1.06, "reference_sites_in_r²SCAN": [{"neighbours": "1 Si at 1.62 Å and 2 Hf at 2.12 to 2.26 Å", "Bader_charge_e": -1.48}]}, {"line": "Hf 4f", "atom": "Hf12", "which": "of the Hf at and around the defect, the one with the largest initial-state shift, which is on or near a site of its own, 2.8 Å from the nearest part of the defect", "neighbours_in_r²SCAN": "8 O at 2.05 to 2.32 Å", "Bader_charge_in_r²SCAN_e": 2.67, "against": "the line of Hf in the perfect crystal", "shift_eV": {"r²SCAN": -1.71, "HSE06": -1.75, "PBEsol": -1.64}, "agreement_between_methods": "The three methods agree on the sign. They span 0.11 eV, or 6% of their mean size.", "parts_in_r²SCAN_eV": {"initial_state": -1.65, "screening": -0.06}, "alignment_and_images_included_in_r²SCAN_eV": -1.09, "reference_sites_in_r²SCAN": [{"neighbours": "8 O at 2.12 to 2.26 Å", "Bader_charge_e": 2.74}]}], "structure_in_r²SCAN": {"shape": "One Si lies between the sites, with 6 O at 1.80 Å. A 4-fold site of Si is empty, 1.81 Å from the Si. A 4-fold site of Si is empty, 1.81 Å from the Si. The two empty sites are 3.61 Å apart.", "largest_force_eV_per_Å": 0.03, "triplet_above_the_closed_shell_at_this_structure_and_k_point_eV": 5.28, "nearest_and_most_shifted_atoms": {"columns": "atom, x, y and z (Å from the defect's middle), Bader charge (e), and initial-state shift (eV; Hf 4f, O 1s and Si 2p) from its own site in the perfect crystal, or for one of the defect's own atoms from its reference", "rows": ["Si1 0.001 0.001 0.000 +3.23 -0.76", "O2 0.002 0.377 -1.757 -1.38 -2.12", "O3 -0.001 -0.377 1.757 -1.39 -2.12", "O4 -1.208 1.267 0.429 -1.38 -2.06", "O5 1.208 1.266 0.429 -1.38 -2.07", "O6 -1.208 -1.265 -0.429 -1.38 -2.07", "O7 0.001 2.951 -1.877 -1.18 -2.70", "O8 1.208 -1.267 -0.429 -1.38 -2.06", "O9 0.001 -2.952 1.878 -1.18 -2.70", "Hf10 0.000 1.693 -3.391 +2.70 -1.53", "Hf11 0.000 -1.693 3.392 +2.71 -1.53", "Hf12 0.001 1.612 2.252 +2.67 -1.65", "Hf13 -0.002 -1.612 -2.252 +2.67 -1.65", "O14 0.003 3.704 1.808 -1.50 -0.90", "O15 -0.004 -3.704 -1.808 -1.50 -0.90", "O16 2.110 -1.626 3.321 -1.49 -1.01"]}, "primitive_cell_Å": ["3.2906 3.2906 2.9854", "-3.2906 -3.2906 2.9854", "3.2906 -3.2906 -2.9854"], "supercell_matrix": [[3, 1, 1], [-1, 0, 2], [-2, -3, -2]], "nearest_image_Å": 13.7}, "run_times": ["r²SCAN relaxation in VASP, with core levels and a triplet's single point (179 atoms): 1,973 s on 16 vCPUs (AMD EPYC).", "r²SCAN relaxation of the perfect cell in VASP, with core levels (180 atoms): 632 s on 16 vCPUs (AMD EPYC).", "r²SCAN single point in VASP, and its Bader charges in critic2, 2 runs (179 to 180 atoms): 389 to 548 s each on 16 vCPUs (AMD EPYC, Intel Xeon).", "r²SCAN single points without a core hole and with each, in VASP, from a semilocal warm-up, 4 runs (179 to 180 atoms): 908 to 1,584 s each on 16 vCPUs (AMD EPYC).", "HSE06 single point without a core hole, in VASP, from a semilocal warm-up, 2 runs (179 to 180 atoms): 2,858 to 3,517 s each on 16 vCPUs (AMD EPYC).", "HSE06 single point with a core hole, in VASP, from a semilocal warm-up, 6 runs (179 to 180 atoms): 2,048 to 2,689 s each on 16 vCPUs (AMD EPYC, Intel Xeon).", "PBEsol single points without a core hole and with each, in VASP, from a semilocal warm-up, 4 runs (179 to 180 atoms): 298 to 1,301 s each on 16 vCPUs (AMD EPYC).", "PBEsol single point without a core hole, in VASP, from a semilocal warm-up (180 atoms): 259 s on 16 vCPUs (AMD EPYC)."]}